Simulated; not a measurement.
{"formula": "MnIn2Se2S2", "space_group": "C2", "property": "lattice thermal conductivity", "of": {"temperature_K": 600}, "method": {"name": "the phonons' Boltzmann equation with three-phonon, four-phonon and isotope scattering but none by spins, and wave-like tunnelling between branches, on forces from r²SCAN+rVV10", "program": "The DFT code, phono3py 4.13 and FourPhonon 1.3, with our own scripts for the force constants", "known_error": "In our test of r²SCAN near 300 K on 44 crystals that are bonded in three dimensions, it lay typically 13% above single crystals' measured values and 50% above polycrystals', and one in ten was off by a factor of 2. None of those was a metal or a magnet, or held hydrogen."}, "notes": ["Se and S are ordered here on sites with like surroundings, over which a real sample may mix them at random. The conductivity is the ordered model's. Scattering by disorder is left out, so the disordered alloy's may be several times lower, above all where it mixes unlike masses.", "The conductivity is a mean over directions, for the perfect lattice as it is at 0 K, whether or not that survives to this temperature.", "The force constants were fitted to the forces in 100 randomly displaced supercells, with Born charges found by perturbation theory with PBEsol+U, on the crystal as relaxed in that, with a U of 3.9 eV on Mn.", "The strongest bonds set the cubic forces' share, which says little of a loosely held atom.", "The carriers' medians are weighted by the heat that each mode carries, and that of the free path needn't be the product of the other two. These medians follow whichever modes still carry the heat, so more scattering can raise them.", "Branches are counted from the lowest at each wavevector.", "The phonons' mesh has 1,638 wavevectors, and a listed mode's share of the heat is that of all its equivalent wavevectors together. The modes nearest Γ also stand for the longer waves that the mesh misses, so their shares, and those of the lowest frequencies, depend on the mesh. The four-phonon rates are sampled at random, so the lifetime and share of a mode that is scattered mostly that way can be far off.", "Tunnelling between branches is in the conductivity, and is left out of the shares of the heat and of the medians.", "An element's sites are numbered in the order in which the structure lists them.", "The heat capacity and the diffusivity too are the vibrations' alone.", "Wavevectors q are in the reciprocal axes of the conventional cell.", "The remaining notes are on the crystal's structure and ground state.", "Without a U, the gap in r²SCAN+rVV10 of a compound with moments on an open d shell can be several times too narrow.", "r²SCAN+rVV10 can choose the wrong magnetic order, or give one to a crystal that really has none."], "values": {"conductivity_W_per_m_K": 2.2, "conductivity_by_axis_W_per_m_K": {"a": 2.0, "b": 2.4, "c": 2.0}, "principal_conductivities_W_per_m_K": [2.0, 2.1, 2.4], "isotopically_pure_conductivity_W_per_m_K": 2.2, "conductivity_in_100_nm_grains_W_per_m_K": 1.5, "conductivity_by_axis_within_one_100_nm_grain_W_per_m_K": {"a": 1.4, "b": 1.6, "c": 1.4}, "frequency_below_which_heat_is_carried_in_100_nm_grains_cm-1": {"50%": 38, "90%": 75}, "percent_of_heat_by_the_lowest_three_branches_in_100_nm_grains": 83, "lattice_thermal_diffusivity_mm2_per_s": 1.4, "isochoric_heat_capacity_MJ_per_m3_K": 1.56, "heat_carriers": {"median_free_path_nm": 36, "median_speed_km_per_s": 1.9, "median_lifetime_ps": 16, "percent_of_heat_capacity_that_carries_half_the_heat": 0.96}, "frequency_below_which_heat_is_carried_cm-1": {"50%": 32, "90%": 65}, "percent_of_heat_by_frequency_cm-1": {"0 to 10": 6, "10 to 20": 19, "20 to 30": 22, "30 to 40": 21, "40 to 50": 14, "50 to 60": 6, "60 to 70": 3, "70 to 80": 3, "80 to 90": 1, "over 90": 4}, "percent_of_heat_by_branch": {"1": 31, "2": 32, "3": 25, "4": 2, "5": 2, "6": 2, "7 to 21": 5}, "modes_that_carry_the_most_heat": [{"branch": 2, "at": "q = (1/9, 1/7, −1/13)", "equivalent_wavevectors": 4, "frequency_cm-1": 14, "speed_km_per_s": 2.7, "lifetime_ps": 61, "percent_of_heat": 1.8}, {"branch": 3, "at": "q = (0, 1/7, 0)", "equivalent_wavevectors": 2, "frequency_cm-1": 14, "speed_km_per_s": 3.2, "lifetime_ps": 86, "percent_of_heat": 1.7}, {"branch": 1, "at": "q = (1/9, 0, −1/13)", "equivalent_wavevectors": 2, "frequency_cm-1": 8, "speed_km_per_s": 2.2, "lifetime_ps": 150, "percent_of_heat": 1.7}, {"branch": 3, "at": "q = (0, 0, 1/13)", "equivalent_wavevectors": 2, "frequency_cm-1": 20, "speed_km_per_s": 3.1, "lifetime_ps": 60, "percent_of_heat": 1.7}, {"branch": 3, "at": "q = (1/9, 1/7, −1/13)", "equivalent_wavevectors": 4, "frequency_cm-1": 25, "speed_km_per_s": 3.8, "lifetime_ps": 27, "percent_of_heat": 1.5}, {"branch": 3, "at": "q = (1/9, 0, −1/13)", "equivalent_wavevectors": 2, "frequency_cm-1": 18, "speed_km_per_s": 3.6, "lifetime_ps": 44, "percent_of_heat": 1.4}, {"branch": 3, "at": "q = (1/9, 1/7, 0)", "equivalent_wavevectors": 4, "frequency_cm-1": 27, "speed_km_per_s": 3.4, "lifetime_ps": 26, "percent_of_heat": 1.4}, {"branch": 2, "at": "q = (1/9, 0, −1/13)", "equivalent_wavevectors": 2, "frequency_cm-1": 11, "speed_km_per_s": 2.4, "lifetime_ps": 100, "percent_of_heat": 1.3}], "heat_capacity_weighted_anharmonic_linewidth_percent_of_frequency": 3.4, "cubic_forces_at_classical_thermal_displacements_percent_of_harmonic": 30, "four_phonon_percent_of_heat_carrying_phonons_scattering": 20, "tunnelling_percent_of_conductivity": 4}, "structure": {"cell": {"a": 7.992, "b": 11.298, "c": 5.648, "beta": 134.29}, "sites": [["Mn", "2a", 0, 0, 0], ["In", "2a", 0, 0.5073, 0], ["In", "2b", 0, 0.2605, 0.5], ["Se", "4c", 0.2313, 0.6422, 0.5153], ["S", "4c", 0.2381, 0.8789, 0.9806]], "relaxed_in": "r²SCAN+rVV10", "starting_structure": "a calculated one from the Open Quantum Materials Database"}, "ground_state": {"method": "r²SCAN+rVV10", "program": "dft", "energy_above_hull_meV_per_atom": 37, "magnetic_order": "antiferromagnetic"}, "notes_on_the_results": {"notes": ["The direction of the lowest principal value lies 22° from a.", "The forces are those of the antiferromagnetic state that was calculated, at 0 K. Its spins then have less symmetry than the crystal, so the fit averages the force constants over their domains, and misses the harmonic forces by 0.7%. Heat that the spins carry is left out, and so is their scattering of phonons. That scattering would lower the lattice's part, above all where the spins are disordered. In our test at 300 K, MnF₂, MnO and MnTe, and NiO and Fe₂O₃ with a U, came out at 0.7 to 1.4 times their measured conductivities, but Cr₂O₃ at 3.4 times.", "The conductivity would be 26% higher without four-phonon scattering, and unchanged in the relaxation-time approximation.", "Our own correction for the longest sound waves, which phono3py's mesh samples poorly, gives 10% of the conductivity.", "The grains' walls are taken to scatter every phonon. The conductivity in grains includes 0.10 W/(m K) of tunnelling, which was calculated again with the walls' scattering added to the modes' widths. The values by axis within one grain include tunnelling.", "Tunnelling isn't calculated again for the mean values without four-phonon scattering and with one isotope of each element, but is held at 0.10 W/(m K).", "By the fitted force constants, the lowest optical mode at Γ is 68 cm⁻¹, with 39% of its kinetic energy on In (28% on In1 and 11% on In2), 36% on Se and 16% on Mn; and the lowest mode of the waves that double the cell, at q = (0, 0, 1/2), is 32 cm⁻¹, with 51% of its kinetic energy on In (32% on In2 and 19% on In1) and 36% on Se. Under 40 cm⁻¹ the fit can be off by tens of cm⁻¹, and can hide a weak instability. A mode can be low because its atoms are heavy, so these shares needn't show which atom is held most loosely.", "A separate calculation of its harmonic spectrum, by frozen waves, found no imaginary mode at its own wavevectors."]}, "run_times": {"this_property": ["Drawing of randomly displaced supercells: 1 s on 4 vCPUs (Intel Xeon).", "r²SCAN+rVV10 single point, 104 runs (spin-polarised): from 16 s (42 atoms, 6 k-points) to 87 s (70 atoms, 12 k-points) on 16 vCPUs, summing to 65 min.", "PBEsol+U single point (14 atoms, 32 k-points, spin-polarised): 25 s on 4 vCPUs (AMD EPYC).", "PBEsol+U single point (14 atoms, 120 k-points, spin-polarised): 22 s on 16 vCPUs (AMD EPYC).", "PBEsol+U relaxation (14 atoms, 32 k-points, spin-polarised, 6 steps): 17 s on 16 vCPUs (AMD EPYC).", "PBEsol+U single point with band energies, 2 runs (14 atoms, 120 k-points, spin-polarised): 26 s (bands at 15 k-points) and 46 s (bands at 110 k-points) on 16 vCPUs (AMD EPYC).", "PBEsol+U DFPT permittivity and Born charges with their ground state (14 atoms, 72 k-points, 126-point k-mesh for the density and further k-points of its own for the field's response, spin-polarised): 3.0 min on 16 vCPUs (AMD EPYC).", "phono3py and FourPhonon, phonon Boltzmann transport with three-phonon scattering and randomly sampled four-phonon processes, after a fit of force constants to given forces (7 atoms, 1,638 three-phonon q-points): 6.5 min on 16 vCPUs (AMD EPYC).", "Together these used 20 vCPU-hours."]}}